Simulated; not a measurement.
{"formula": "AgGaS2", "space_group": "I-42d", "property": "the optical frequencies, with the atoms that move in each", "method": {"name": "lattice dynamics at Γ, starting from the crystal as relaxed in vdW-DF3-opt2", "program": "VASP 6.6.1", "run_in": "vdW-DF3-opt2", "as_run": ["VASP calculated the vibrations at Γ from displacements in vdW-DF3-opt2, for the relaxed crystal."], "in_general": "The harmonic frequencies at the zone centre of the primitive cell are calculated in the ground state's own method and magnetic order, for a metal or an insulator. They leave out the longitudinal shift, anharmonicity and the rest of the zone, so they can't show that a crystal is stable. Against 15 or more crystals' measurements, r²SCAN's and HSE06's highest frequency was typically 2 or 3% off, more if soft. Our DFT code gives the force constants, or VASP the forces on displaced atoms, from which our own scripts take them. The scripts impose the crystal's symmetry and the acoustic sum rule, and find the modes."}, "notes": ["VASP calculated the vibrations at Γ from displacements in vdW-DF3-opt2, for the relaxed crystal."], "structure": {"cell": {"a": 5.741, "c": 10.463}, "sites": [["Ag", "4a", 0, 0, 0], ["Ga", "4b", 0, 0, 0.5], ["S", "8d", 0.2844, 0.25, 0.125]], "relaxed_in": "vdW-DF3-opt2", "starting_structure": "a measured one from the Crystallography Open Database"}, "values": {"lowest_optical_vibration_at_Γ_in_cm⁻¹": 28, "highest_vibration_at_Γ_without_the_longitudinal_shift_in_cm⁻¹": 345}, "notes_on_the_results": {"notes": ["Optical vibrations at Γ in cm⁻¹, each with the element that has the largest share of its kinetic energy: 28 (×2, 80% Ag), 58 (90% Ag), 61 (47% Ag), 94 (×2, 48% Ga), 152 (×2, 59% Ga), 182 (74% Ga), 206 (81% S), 223 (×2, 83% S), 244 (100% S), 281 (100% S), 306 (×2, 61% S), 319 (80% S), 336 (100% S), 343 (81% S), 345 (×2, 82% S). In a polar crystal these are the transverse frequencies.", "Each element's frequency in cm⁻¹, if one of its atoms moved in every primitive cell, all in step, with the other atoms held, as a root mean square over sites and directions: Ag 87, Ga 194 and S 269. The root mean square of all the frequencies at Γ, with the three acoustic ones as zero, is 218 cm⁻¹."]}, "run_times": {"this_calculation": ["VASP, vdW-DF3-opt2 forces in one displaced cell for Γ phonons, 14 runs (8 atoms): from 2.2 min (147 k-points) to 12 min (600 k-points) on 16 vCPUs, summing to 78 min."]}}